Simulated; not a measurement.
{"formula": "Sr3Ga2P4", "space_group": "C2/c", "property": "point defect", "of": {"defect": "La on Sr's site", "site": ["Sr", "4e", 0, 0.1003, 0.25]}, "method": {"name": "HSE06 supercell at one k-point, with the atoms held where r²SCAN left them after a search in PBEsol, and corrected for its size", "program": "VASP 6.6.1, with our DFT code for the band gap and the permittivities, and pydefect 0.10.1 for the correction", "known_error": "Twenty donors' levels were 0.13 eV from measured ones on average, but the eight deeper than 0.1 eV were 0.3 off and the worst 1.2."}, "notes": ["Charges from +1 to −1 were calculated, in a supercell of 54 atoms whose images lie 10.2 Å apart. There, at one mean-value k-point, away from Γ, VASP relaxed eleven defect structures with PBEsol, and then, with r²SCAN, the best at each charge that the defect held. A relaxation stops, often at its first step in the second functional, once it is predicted to gain under 4 meV more in the first or 8 meV in the second, and that gain is counted. One that runs out of steps may have up to 50 meV left. The size correction (after Kumagai and Oba) uses a static permittivity of 14.8 to 18.5 by axis. Of two sites it is on the one that is lowest at a charge of +1, by 0.27 eV in PBEsol. Its other charges were started only there, and on another site its levels may differ.", "Only the nearest neighbours are listed, so longer bonds may be left out.", "The remaining notes are on the crystal's structure and ground state.", "The gap in r²SCAN is typically 20 to 30% too narrow, by our tests."], "caution": "Some of these results are doubtful; see the notes after them.", "values": {"host_band_gap_eV": 1.77, "stable_charges": null, "transition_levels": [{"charges": "+1/0", "above_valence_band_eV": null, "below_conduction_band_eV": null}]}, "structure": {"cell": {"a": 13.201, "b": 10.219, "c": 6.661, "beta": 90.41}, "sites": [["Sr", "4e", 0, 0.1003, 0.25], ["Sr", "8f", 0.1235, 0.3712, 0.5393], ["Ga", "8f", 0.2037, 0.1205, 0.9174], ["P", "8f", 0.1194, 0.3231, 0.0224], ["P", "8f", 0.1581, 0.0817, 0.5757]], "relaxed_in": "r²SCAN", "starting_structure": "a calculated one from the Materials Project"}, "ground_state": {"method": "r²SCAN", "program": "our DFT code", "energy_above_hull_meV_per_atom": 0, "magnetic_order": "none"}, "notes_on_the_results": {"notes": ["VASP then ran HSE06 on three of the defect's structures and on the perfect cell, with the atoms held. Those are the states that were stable in r²SCAN or might become so, with any other spin that lay lowest in PBEsol but that neither of the two could hold, and the hybrid hasn't tested any other charge. The valence-band top is the perfect cell's highest level, moved by r²SCAN's step from its k-point to the true top, and the gap of 1.8 eV is HSE06's by our DFT code.", "The study in r²SCAN has these doubts. At a charge of 0 the electron settles on La, whose empty 4f levels r²SCAN puts too low, so that charge's energy and levels aren't settled. The hybrid ran only on its structures, so a level beside a charge of 0 isn't settled here either.", "A carrier is widely spread in the hybrid. In so small a cell its exchange with itself and the size correction then make its level too deep, so that isn't settled.", "As the Fermi level rises through the gap, the defect's charge seems to go from +1 to 0. (+1/0) isn't settled, and came out 1.58 eV above the valence-band top and 0.20 eV below the conduction-band bottom. No negative state was found to be stable in the gap (though the crossing (0/−1) lies only 0.09 eV inside the conduction band).", "Counting from the valence-band top, the study from r²SCAN's energies, in the same gap, has (+1/0) at 1.66 eV. Not all of that study's levels are settled.", "At a charge of +1, it has 6 P at 2.96 to 3.11 Å and 2 Ga at 3.52 Å, where Sr had 6 P at 3.01 to 3.16 Å and 2 Ga at 3.50 Å. At a charge of 0, with one unpaired electron and 39% of the atoms' spin on one La, it has 6 P at 2.94 to 3.08 Å and 2 Ga at 3.50 Å, where Sr had 6 P at 3.01 to 3.16 Å and 2 Ga at 3.50 Å.", "At a charge of 0 a carrier has a wide orbital, which in so small a cell gains up to 0.10 eV too much by exchange with itself, so it may be bound that much less.", "Where La has a partly filled d or f shell, its levels are less sure, since its structures and spins come from semilocal functionals, and a hybrid too can misplace such a shell. At a charge of −1 the extra electrons spread widely from each of the search's usual starting structures that settled in PBEsol, whose conduction band lies too low. So four distorted starting structures were relaxed again at a k-point where that band lies 0.17 eV higher. None gave a settled structure with those electrons localised in the gap. A DX centre isn't ruled out.", "The remaining notes are on the crystal's structure and ground state.", "Learned potentials relaxed some other structures of this formula and put them higher, and DFT didn't calculate them, so one may still be lower."]}, "run_times": {"this_property": ["Our DFT code, r²SCAN single point (18 atoms, 24 k-points): 11 s on 4 vCPUs (AMD EPYC).", "Our DFT code, HSE06 single point with band energies (18 atoms, 36 k-points, bands at 4 k-points): 2.8 min on 32 vCPUs (AMD EPYC).", "Our DFT code, r²SCAN single point with band energies (18 atoms, 50 k-points, bands at 4 k-points): 15 s on 4 vCPUs (AMD EPYC).", "Our DFT code, r²SCAN DFPT Γ-point phonons, permittivity and Born charges with their ground state (18 atoms, 32 k-points, further k-points of its own for the field's response): 2.4 min on 16 vCPUs (AMD EPYC).", "pydefect, finite-size charge corrections, 13 runs: 2 to 3 s each on 4 vCPUs (AMD EPYC), summing to 38 s.", "Its runs, timed or not, include those on the perfect crystal, and the semilocal search for the defect's structures."]}}